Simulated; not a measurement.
{"formula": "Sr2Si5N8", "space_group": "Pmn2_1", "property": "electronic permittivity and Born charges", "method": {"name": "HSE06 perturbation theory, with the ions held, on the structure from r²SCAN", "program": "dft", "known_error": "In our tests of HSE06 on 19 crystals without moments, the electronic permittivity was typically 2% from the measured one, and at worst 35% too low."}, "notes": ["Those differ slightly, which adds to the error of any difference between the runs, and can by itself fail a check.", "The indices and the reflectance, at normal incidence, hold well below the gap and above the vibrations, and the polarisability is by Clausius and Mossotti's relation. A single permittivity is a mean over directions, and the single index and the reflectance follow from the mean electronic permittivity. The principal indices are listed lowest first, and the birefringence is their spread.", "Tensors have x along a and y in the plane of a and b, and a Born tensor is that of the atom at its site's listed position, with a row for each direction of the field. An element's sites are numbered in the structure's order.", "The structure's stability wasn't tested in HSE06.", "The remaining notes are on the crystal's structure and ground state.", "The gap in r²SCAN is typically 20 to 30% too narrow, by our tests."], "caution": "Some of these results are doubtful; see the notes after them.", "structure": {"cell": {"a": 5.707, "b": 6.834, "c": 9.331}, "sites": [["Sr", "2a", 0, 0.117, 0], ["Sr", "2a", 0, 0.1285, 0.3682], ["Si", "2a", 0, 0.5801, 0.9071], ["Si", "2a", 0, 0.5982, 0.4663], ["Si", "2a", 0, 0.9453, 0.6907], ["Si", "4b", 0.2482, 0.6672, 0.1854], ["N", "2a", 0, 0.414, 0.5951], ["N", "2a", 0, 0.5746, 0.0965], ["N", "2a", 0, 0.8093, 0.8462], ["N", "2a", 0, 0.8255, 0.5299], ["N", "4b", 0.2473, 0.0872, 0.6964], ["N", "4b", 0.2494, 0.5559, 0.3573]], "relaxed_in": "r²SCAN", "starting_structure": "a calculated one from the Materials Project"}, "values": {"electronic_permittivity": 4.14, "refractive_index": 2.03, "principal_refractive_indices": [2.028, 2.029, 2.044], "birefringence": 0.016, "reflectance_below_the_gap": 0.116, "electronic_polarisability_Å3_per_formula_unit": 22.2, "electronic_permittivity_tensor": [[4.11, 0, 0], [0, 4.18, 0], [0, 0, 4.12]], "born_charges_e": [{"site": "Sr1", "mean": 2.53, "tensor": [[2.64, 0, 0], [0, 2.44, -0.29], [0, -0.22, 2.5]]}, {"site": "Sr2", "mean": 2.53, "tensor": [[2.57, 0, 0], [0, 2.53, 0.22], [0, 0.19, 2.5]]}, {"site": "Si1", "mean": 3.32, "tensor": [[3.1, 0, 0], [0, 3.63, 0.18], [0, -0.09, 3.22]]}, {"site": "Si2", "mean": 3.37, "tensor": [[3.27, 0, 0], [0, 3.51, -0.03], [0, 0.07, 3.34]]}, {"site": "Si3", "mean": 3.04, "tensor": [[2.63, 0, 0], [0, 3.31, 0.03], [0, -0.03, 3.19]]}, {"site": "Si4", "mean": 3.17, "tensor": [[3.26, 0.19, 0.09], [0.01, 3.23, -0.17], [0.13, -0.08, 3.02]]}, {"site": "N1", "mean": -2.58, "tensor": [[-2.69, 0, 0], [0, -2.49, 0.7], [0, 0.71, -2.56]]}, {"site": "N2", "mean": -2.55, "tensor": [[-2.79, 0, 0], [0, -1.92, -0.3], [0, -0.35, -2.93]]}, {"site": "N3", "mean": -2.68, "tensor": [[-1.99, 0, 0], [0, -3.31, 0.67], [0, 0.79, -2.73]]}, {"site": "N4", "mean": -2.69, "tensor": [[-2.09, 0, 0], [0, -3.15, -0.69], [0, -0.75, -2.82]]}, {"site": "N5", "mean": -2.63, "tensor": [[-2.65, -0.34, 0.04], [-0.41, -3.1, 0.07], [0.01, 0.04, -2.14]]}, {"site": "N6", "mean": -2.69, "tensor": [[-2.95, 0.41, 0.26], [0.51, -2.39, 0.45], [0.27, 0.39, -2.74]]}]}, "ground_state": {"method": "r²SCAN", "program": "dft", "energy_above_hull_meV_per_atom": 0, "magnetic_order": "none"}, "notes_on_the_results": {"notes": ["The field's k-mesh was a little too coarse. So HSE06's response is corrected by two thirds of the change that r²SCAN shows from that mesh to a converged one, since HSE06's electronic permittivity changed by about that share in our tests. Uncorrected, the mean electronic permittivity is 4.09."]}, "run_times": {"this_property": ["HSE06 single point (30 atoms, 8 k-points): 18 s on 16 vCPUs (AMD EPYC).", "HSE06 DFPT permittivity and Born charges with their ground state (30 atoms, 8 k-points): 8.6 min on 16 vCPUs (AMD EPYC).", "r²SCAN DFPT permittivity and Born charges with their ground state (30 atoms, 8 k-points): 44 s on 16 vCPUs (AMD EPYC).", "r²SCAN DFPT permittivity and Born charges with their ground state (30 atoms, 36 k-points, 36-point k-mesh for the density and further k-points of its own for the field's response): 32 s on 16 vCPUs (AMD EPYC).", "Together these used 2.7 vCPU-hours."]}}